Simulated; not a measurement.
{"formula": "BiI3", "space_group": "R-3", "property": "point defect", "of": {"defect": "Se on I's site"}, "method": {"name": "HSE06 supercell at one k-point, with the atoms held where r²SCAN+rVV10 left them after a search in PBEsol, and corrected for its size", "program": "VASP 6.6.1, with our DFT code for the band gap and the permittivities, and pydefect 0.10.1 for the correction", "known_error": "Only two deep acceptors' levels were checked, which were 0.06 and 0.13 eV deeper than measured; it binds localised holes less deeply than our study in r²SCAN, by up to 2 eV in the widest gaps."}, "notes": ["Charges from +3 to −1 were calculated, in a supercell of 48 atoms whose images lie 13.5 Å apart. There, at one mean-value k-point, away from Γ, VASP relaxed 20 defect structures with PBEsol, and then, with r²SCAN+rVV10, the best at each charge that the defect held. A relaxation stops, often at its first step in the second functional, once it is predicted to gain under 4 meV more in the first or 8 meV in the second, and that gain is counted. One that runs out of steps may have up to 50 meV left. The size correction (after Kumagai and Oba) uses a static permittivity of 6.1 to 16.1 by axis.", "In such a compound of Bi, HSE06's gap may be too wide as well as too narrow, and the levels' depths err with it.", "The remaining notes are on the crystal's structure and ground state.", "Without spin–orbit coupling, the gap in r²SCAN+rVV10 of a compound of Pb, Bi or Po can be far wider than the real one, as it is in PbTe and Bi₂Te₃.", "With spin–orbit coupling a gap in r²SCAN+rVV10 is usually too narrow, so it needn't be nearer the real one than the gap without."], "caution": "Some of these results are doubtful; see the notes after them.", "structure": {"cell": {"a": 7.55, "c": 20.871}, "sites": [["Bi", "6c", 0, 0, 0.1666], ["I", "18f", 0.0033, 0.3353, 0.9198]], "relaxed_in": "r²SCAN+rVV10", "starting_structure": "a measured one from the Crystallography Open Database"}, "values": {"host_band_gap_eV": 3.08, "stable_charges": [3, 0, -1], "further_charges_may_be_stable": true, "transition_levels": [{"charges": "+3/0", "above_valence_band_eV": 0.66, "below_conduction_band_eV": 2.42}, {"charges": "0/-1", "above_valence_band_eV": 0.73, "below_conduction_band_eV": 2.35}]}, "ground_state": {"method": "r²SCAN+rVV10", "program": "our DFT code", "energy_above_hull_meV_per_atom": 0, "magnetic_order": "none"}, "notes_on_the_results": {"notes": ["VASP then ran HSE06 on six of the defect's structures and on the perfect cell, with the atoms held. Those are the states that were stable in r²SCAN or might become so, and the hybrid hasn't tested any other charge. The valence-band top is the perfect cell's highest level, moved by r²SCAN's step from its k-point to the true top, and the gap of 3.1 eV is HSE06's by our DFT code. These values leave out spin–orbit coupling, which narrows the ground state's gap by 1.22 eV.", "As the Fermi level rises through the gap, the defect's charge goes from +3 to 0, then −1. (+3/0) lies 0.66 eV above the valence-band top and 2.42 eV below the conduction-band bottom. It takes more than one electron at once (negative U), and there the charge +2 lies 0.32 eV higher and +1 lies 0.01 eV higher. (0/−1) lies 0.73 eV above the valence-band top and 2.35 eV below the conduction-band bottom.", "Counting from the valence-band top, the study from r²SCAN+rVV10's energies, in the same gap, has (+3/0) unsettled at 0.43 eV; (0/−1) at 1.02 eV. That study's energy at a charge of 0 isn't plain r²SCAN's, whose self-interaction tends to spread a carrier. The trapped hole's energy is taken from its orbital, as calculated in the same structure without that carrier.", "At a charge of −1, it has 2 Bi at 2.70 Å, where I had 2 Bi at 3.09 Å. At a charge of 0, with one unpaired electron and 78% of the atoms' spin on one Se, it has 2 Bi at 2.86 to 2.88 Å, where I had 2 Bi at 3.09 Å, and lies 0.3 Å off the site. At a charge of +3, it has 4 I at 2.81 to 2.87 Å, where I had 2 Bi at 3.09 Å (of which 2 Bi are now 3.69 to 5.57 Å away), and lies 2.7 Å off the site.", "With self-interaction taken out, the study in r²SCAN traps a hole 1.02 eV from the valence-band top, at a charge of 0. Methods can differ by half an eV or more on such a carrier, even on one structure.", "At a charge of +3 at least one starting structure didn't settle, or rearranged the whole cell, and is left out.", "At a charge of +3 it has moved so far that it is really an interstitial beside a vacancy. Only the nearest neighbours are listed, so longer bonds may be left out."]}, "run_times": {"this_property": ["Our DFT code, r²SCAN single point, 2 runs (8 atoms): 5 s (3×3×3 k-mesh) and 10 s (5×5×5 k-mesh) on 4 vCPUs (AMD EPYC).", "Our DFT code, r²SCAN single point with band energies, 3 runs (8 atoms, 3×3×3 k-mesh): from 9 s (bands at 25 k-points) to 12 s (bands at 52 k-points) on 4 vCPUs (AMD EPYC), summing to 32 s.", "Our DFT code, HSE06 single point with band energies (8 atoms, 3×3×3 k-mesh, bands at 4 k-points): 55 s on 16 vCPUs (AMD EPYC).", "Our DFT code, r²SCAN single point with band energies (8 atoms, 4×4×4 k-mesh, bands at 4 k-points): 13 s on 4 vCPUs (AMD EPYC).", "Our DFT code, r²SCAN DFPT Γ-point phonons, permittivity and Born charges with their ground state (8 atoms, 4×4×4 k-mesh, further k-points of its own for the field's response): 80 s on 4 vCPUs (AMD EPYC 9R45).", "pydefect, finite-size charge corrections, 35 runs: 2 to 4 s each on 4 vCPUs, summing to 85 s.", "Its runs, timed or not, include those on the perfect crystal, and the semilocal search for the defect's structures."]}}